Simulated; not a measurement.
{"formula": "Ca3Ge(SO4)2(OH)6·3H2O", "space_group": "P6_3/mmc", "property": "band gap", "method": {"name": "HSE06, without phonons or spin–orbit coupling, but for the values that name the coupling", "program": "dft"}, "values": {"band_gap_eV": 6.78, "gap_type": "direct", "valence_top_at": "Γ", "conduction_bottom_at": "Γ", "least_direct_gap_eV": 6.78, "band_gap_with_spin_orbit_eV": 6.78}, "structure": {"cell": {"a": 8.486, "c": 10.824}, "sites": [["Ca", "6h", 0.1517, 0.3034, 0.25], ["Ge", "2a", 0, 0, 0], ["H", "12k", 0.156, 0.312, 0.5598], ["H", "12k", 0.4492, 0.8984, 0.6809], ["S", "4f", "1/3", "2/3", 0.0254], ["O", "4f", "1/3", "2/3", 0.6118], ["O", "6h", 0.508, 0.016, 0.25], ["O", "12k", 0.101, 0.202, 0.6099], ["O", "12k", 0.2382, 0.4764, 0.0685]], "relaxed_in": "r²SCAN", "starting_structure": "a measured one from the Crystallography Open Database"}, "ground_state": {"method": "r²SCAN", "program": "dft", "energy_above_hull_meV_per_atom": 0, "band_gap_eV": 5.54, "magnetic_order": "none"}, "notes_on_the_results": {"notes": ["Spin–orbit coupling doesn't change the gap in r²SCAN on this structure, and so is taken not to change HSE06's."], "on_the_method": {"known_error": "In our tests on 19 crystals other than halides to which it gave over 6 eV, HSE06 missed the measured gap, mostly an edge of absorption, by 0.65 eV on average, and was usually too narrow."}}, "run_times": {"this_property": ["HSE06 single point with band energies (70 atoms, 18 k-points, bands at 2 k-points): 54 s on 32 vCPUs (AMD EPYC).", "r²SCAN+SOC single point with band energies (70 atoms, 3×3×3 k-mesh, with a search for the band edges over many further k-points): 36 s on 16 vCPUs (AMD EPYC).", "Together these used 38 vCPU-minutes.", "Of these, the runs added for a study of the band edges with spin–orbit coupling (methods run: r²SCAN+SOC) used 9.6 vCPU-minutes.", "A calculation may also rest on runs that weren't added for it."]}}